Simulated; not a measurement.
{"formula": "Ti3TcZn2", "space_group": "P4/mmm", "property": "orbital make-up of the electronic states", "method": {"name": "r²SCAN, with Löwdin's projections of the states", "program": "our DFT code", "known_error": "In our tests on 61 crystals, our DFT code and VASP agreed within 0.05 eV on a centre and 1 point on a share nine times in ten, but another choice of orbitals often changes a share by 10 to 60% of itself, and typically moves a centre by 0.1 eV, or by 0.3 for an early metal's d and 0.7 for a metal's p."}, "notes": ["Our DFT code projects the states on free atoms' orbitals, made orthogonal by Löwdin's method, and our own script averages over energy, so counts and shares are approximate.", "A shell's centre is the mean energy of the middle 80% of its filled states, over all its element's atoms, and its marks are the means around their 10% and 90% points. Its count includes its share of the bonds, so a formally empty shell has one too.", "In our tests against measurement (in arXiv:1505.05245 and arXiv:2007.11150), r²SCAN put the d states of Zn and Cd 1.6 to 3.2 eV too high.", "Energies are from the Fermi level, and states are counted down to −12 eV, or −17 for Ti 3d and Zn 3d. A shell may have gaps between its marks, so its centre is a mean and needn't be a level. Weight in a distant band can pull a mark far out, and the centre too.", "Densities of states are of both spins, and are converged to about 5%, except beside narrow peaks and in dips. Those at the Fermi level are averaged over about 0.1 eV, so beside a steep edge they take in its tail.", "The rest of the states lies in shells that aren't named, such as most elements' outer s, or in no orbital, as between the atoms. Most metals' empty p shells aren't projected on, so their neighbours' counts and shares take in part of that weight."], "caution": "The crystal's structure or ground state is in some doubt; see the notes after the results.", "values": {"filled_shells": {"Ti 3d": {"electrons_per_atom": 3.0, "centre_eV": -1.67, "lower_mark_eV": -4.1, "upper_mark_eV": -0.3}, "Tc 4d": {"electrons_per_atom": 6.3, "centre_eV": -2.31, "lower_mark_eV": -3.7, "upper_mark_eV": -1.1}, "Zn 3d": {"electrons_per_atom": 9.9, "centre_eV": -7.25, "lower_mark_eV": -7.4, "upper_mark_eV": -7.0}}, "states_at_the_fermi_level_per_eV_per_atom": 0.55, "mean_states_per_eV_per_atom_in_ranges_from_the_fermi_level": {"−1.5 to 0 eV": 0.81, "−0.3 to 0 eV": 0.63, "0 to 0.3 eV": 0.56, "0 to 1.5 eV": 0.79}, "shares_at_the_fermi_level_percent": {"Ti 3d": 76, "Tc 4d": 6, "Zn 3d": 1, "the rest": 17}, "states_at_the_fermi_level_per_eV_per_atom_of_its_element": {"Ti 3d": 0.84, "Tc 4d": 0.2, "Zn 3d": 0.014}}, "structure": {"cell": {"a": 3.149, "c": 9.2}, "sites": [["Ti", "1a", 0, 0, 0], ["Ti", "2g", 0, 0, 0.3425], ["Tc", "1d", 0.5, 0.5, 0.5], ["Zn", "2h", 0.5, 0.5, 0.1715]], "relaxed_in": "r²SCAN", "starting_structure": "a calculated one from the Open Quantum Materials Database"}, "ground_state": {"method": "r²SCAN", "program": "our DFT code", "energy_above_hull_meV_per_atom": 5, "magnetic_order": "antiferromagnetic", "kind_of_order_is_decided_in_this_method": false}, "notes_on_the_results": {"notes": ["Within 1.5 eV of the Fermi level the density of states, per eV and atom and averaged over about 0.1 eV, is highest (1.66) at the upper end of that range. Within 1.5 eV of the Fermi level it is lowest (0.37) at +0.35 eV.", "The remaining notes are on the crystal's structure and ground state.", "The magnetic order is undecided, since the lowest states are too close to rank with confidence. DFT often gives a metal weak moments that the real one lacks, so this one's may not be real.", "In its magnetic order, a distortion strains the crystal by up to 0.3%, which is averaged out in the structure that is given."]}, "run_times": {"this_property": ["Our DFT code, r²SCAN single point with density of states (12 atoms, 264 k-points, 1,617-point k-mesh for the density of states, spin-polarised): 47 s on 16 vCPUs (Intel Xeon)."]}}